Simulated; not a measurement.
{"formula": "Cs2LiMoCl6", "space_group": "R-3m", "property": "Bader charges", "method": {"name": "r²SCAN+U+rVV10 (U = 2.7 eV on Mo), with Bader's analysis of the density", "program": "our DFT code", "known_error": "In our tests on over 100 crystals, our DFT code's and VASP's mean charges of an element differed by 0.01 e in the median, and by about 0.3 e at most, in perchlorates, where our DFT code's match a calculation with all the electrons."}, "notes": ["A Bader charge is not an oxidation state: in a salt it's usually smaller, and in an alloy it also counts how the atoms share the space.", "Our own script averages the atoms' charges, and gives any maximum of the density on a bond between two like atoms of a non-metal or metalloid to those atoms.", "The remaining notes are on the crystal's structure and ground state.", "r²SCAN+U+rVV10 can choose the wrong magnetic order, or give one to a crystal that really has none."], "caution": "The crystal's structure or ground state is in some doubt; see the notes after the results.", "structure": {"cell": {"a": 7.203, "c": 35.602}, "sites": [["Cs", "6c", 0, 0, 0.1258], ["Cs", "6c", 0, 0, 0.2902], ["Li", "6c", 0, 0, 0.4121], ["Mo", "3a", 0, 0, 0], ["Mo", "3b", 0, 0, 0.5], ["Cl", "18h", 0.1586, 0.8414, 0.4585], ["Cl", "18h", 0.1621, 0.8379, 0.04]], "relaxed_in": "r²SCAN+U+rVV10 (U = 2.7 eV on Mo)", "starting_structure": "a calculated one from the Alexandria database"}, "values": {"mean_charges_e": {"Cs": 0.88, "Li": 0.92, "Mo": 1.74, "Cl": -0.74}, "mean_basin_volumes_Å3": {"Cs": 35.4, "Li": 3.6, "Mo": 13.9, "Cl": 29.7}}, "ground_state": {"method": "r²SCAN+U+rVV10", "program": "our DFT code", "energy_above_hull_meV_per_atom": 0, "magnetic_order": "antiferromagnetic"}, "notes_on_the_results": {"notes": ["The remaining notes are on the crystal's structure and ground state.", "The spins lie 7.2 Å or more apart and hardly couple, so they would be paramagnetic at all but the lowest temperatures.", "The gap in r²SCAN+U+rVV10 may be too narrow, but a U on Mo or W can also open a gap in a crystal that is really a metal."]}, "run_times": {"this_property": ["Our DFT code, r²SCAN+U+rVV10 single point with Bader charges (40 atoms, 128 k-points, spin-polarised): 2.5 min on 16 vCPUs (AMD EPYC)."]}}